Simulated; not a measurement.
{"formula": "TlMnSnBr5", "space_group": "C2/c", "property": "effective masses", "method": {"name": "r²SCAN+U+rVV10 without spin–orbit coupling or phonons, as the bare bands' conductivity masses, averaged over each edge's carriers at 300 K", "program": "The DFT code and BoltzTraP2 26.3.1", "known_error": "We have no test on magnets, whose masses depend strongly on the functional and the U."}, "notes": ["A carrier's mass is the harmonic mean over directions.", "The distance to the next band is the least at one k-point, among the states within 0.1 eV of the edge.", "Spin–orbit coupling on its heavy atoms can change the masses markedly.", "The moments are held in their order, which a real crystal may have lost at 300 K. Another order, even of nearly the same energy, can halve or double a heavy mass.", "These masses can depend strongly on the U, and with the same U two codes differed by a quarter in one of our tests. Real carriers in such a crystal may hop as small polarons, which are left out.", "Coordinates of k are in the reciprocal axes of the conventional cell.", "The remaining notes are on the crystal's structure and ground state.", "In our tests on five chlorides and bromides, the gap in r²SCAN with a U was up to 1.5 eV too narrow.", "With spin–orbit coupling a gap in r²SCAN+U+rVV10 is usually too narrow, so it needn't be nearer the real one than the gap without.", "r²SCAN+U+rVV10 can choose the wrong magnetic order, or give one to a crystal that really has none."], "structure": {"cell": {"a": 9.339, "b": 12.698, "c": 10.143, "beta": 112.72}, "sites": [["Tl", "4e", 0, 0.3565, 0.25], ["Mn", "4e", 0, 0.6808, 0.25], ["Sn", "4a", 0, 0, 0], ["Br", "4e", 0, 0.1045, 0.25], ["Br", "8f", 0.133, 0.2099, 0.6253], ["Br", "8f", 0.1751, 0.4304, 0.9567]], "relaxed_in": "r²SCAN+U+rVV10 (U = 1.7 eV on Mn)", "starting_structure": "a calculated one from the Alexandria database"}, "values": {"electron_mass_mₑ": 1.1, "electron_masses_by_direction_mₑ": {"along b": 0.84, "at 15° from the normal to the bc plane": 0.86, "at 15° from c": 2.5}, "electron_density_of_states_mass_mₑ": 1.8, "effective_density_of_conduction_states_at_300_K_per_cm3": 6.2e+19, "conduction_bottom_at": "zone-boundary point k = (0.5, 0.5, −0.5)", "distance_to_the_next_conduction_band_of_its_spin_eV": 0.13, "hole_mass_mₑ": 1.7, "hole_masses_by_direction_mₑ": {"at 6° from c": 0.67, "along b": 4.8, "at 6° from the normal to the bc plane": 13}, "hole_density_of_states_mass_mₑ": 3.5, "effective_density_of_valence_states_at_300_K_per_cm3": 1.7e+20, "valence_top_at": "zone-boundary point k = (0, 1, 0)", "distance_to_the_next_valence_band_of_its_spin_eV": 0.3}, "ground_state": {"method": "r²SCAN+U+rVV10", "program": "dft", "energy_above_hull_meV_per_atom": 88, "magnetic_order": "antiferromagnetic"}, "run_times": {"this_property": ["r²SCAN+U+rVV10 single point with band energies, 6 runs (16 atoms, 84 k-points, spin-polarised): from 30 s (bands at 1 k-point) to 5.3 min (bands at 320 k-points) on 16 vCPUs (Intel Xeon), summing to 19 min.", "BoltzTraP2, band interpolation and Boltzmann transport (16 atoms, 12 bands, 490 irreducible k-points): 6 s on 4 vCPUs (AMD EPYC).", "Together these used 5.0 vCPU-hours."]}}